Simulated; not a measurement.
{"formula": "Rb2WBr5Cl", "space_group": "Fmm2", "property": "orbital make-up of the electronic states", "method": {"name": "r²SCAN+U+rVV10 (U = 3 eV on W), with Löwdin's projections of the states", "program": "our DFT code", "known_error": "In our tests on eleven compounds of Cr to Ni, VASP's U, which acts on other orbitals than our DFT code's, gave the d states 1 to 9 points more of the valence edge, in one made the lowest empty state another band's, and moved the d states' centre up by up to 0.4 eV and the anion's p down by up to 0.6 in the five where those were compared, while another choice of orbitals often changes a share by 10 to 60% of itself."}, "notes": ["Our DFT code projects the states on free atoms' orbitals, made orthogonal by Löwdin's method, and our own script averages over energy, so counts and shares are approximate.", "A shell's centre is the mean energy of the middle 80% of its filled states, over all its element's atoms, and its marks are the means around their 10% and 90% points. Its count includes its share of the bonds, so a formally empty shell has one too.", "Energies are from the valence-band top, and states are counted down to −17 eV. A shell may have gaps between its marks, so its centre is a mean and needn't be a level. Weight in a distant band can pull a mark far out, and the centre too.", "The U lowers the filled states of the shell that it acts on and raises the empty ones, so these figures depend on its size.", "The shares of the highest filled and the lowest empty state are means over any states that are degenerate with them. Those within 0.3 eV can differ, since a flatter band nearby can outweigh that state.", "The rest of the states lies in shells that aren't named, such as most elements' outer s, or in no orbital, as between the atoms. Most metals' empty p shells aren't projected on, so their neighbours' counts and shares take in part of that weight.", "These states are calculated without spin–orbit coupling, which would split Br 4p, Rb 4p and W 5d.", "The remaining notes are on the crystal's structure and ground state.", "The magnetic orders were compared without spin–orbit coupling, which is strong on W, and can change which is lowest.", "r²SCAN+U+rVV10 can choose the wrong magnetic order, or give one to a crystal that really has none.", "With a U, an order of the d orbitals can distort a crystal far more than it really does."], "caution": "The crystal's structure or ground state is in some doubt; see the notes after the results.", "values": {"filled_shells": {"Rb 4p": {"electrons_per_atom": 6.0, "centre_eV": -9.56, "lower_mark_eV": -9.6, "upper_mark_eV": -9.5}, "W 5d": {"electrons_per_atom": 4.3, "centre_eV": -3.05, "lower_mark_eV": null, "upper_mark_eV": -0.1}, "Br 4p": {"electrons_per_atom": 5.5, "centre_eV": -1.81, "lower_mark_eV": -3.6, "upper_mark_eV": -0.6}, "Cl 3p": {"electrons_per_atom": 5.5, "centre_eV": -2.62, "lower_mark_eV": -4.3, "upper_mark_eV": -1.0}}, "shares_within_0.3_eV_of_the_valence_band_top_percent": {"Br 4p": 54, "W 5d": 38, "Cl 3p": 6, "the rest": 2}, "shares_within_0.3_eV_of_the_conduction_band_bottom_percent": {"W 5d": 74, "Br 4p": 16, "Cl 3p": 6, "the rest": 4}, "shares_of_the_highest_filled_state_percent": {"Br 4p": 50, "W 5d": 37, "Cl 3p": 12, "the rest": 1}, "shares_of_the_lowest_empty_state_percent": {"W 5d": 78, "Br 4p": 12, "Cl 3p": 6, "the rest": 4}}, "structure": {"cell": {"a": 10.269, "b": 10.808, "c": 10.133}, "sites": [["Rb", "8b", 0.25, 0.25, 0], ["W", "4a", 0, 0, 0.2483], ["Br", "4a", 0, 0, 0.4984], ["Br", "8c", 0, 0.2396, 0.2492], ["Br", "8d", 0.2472, 0, 0.2514], ["Cl", "4a", 0, 0, 0.014]], "relaxed_in": "r²SCAN+U+rVV10 (U = 3 eV on W)", "starting_structure": "a calculated one from the Alexandria database"}, "ground_state": {"method": "r²SCAN+U+rVV10", "program": "our DFT code", "energy_above_hull_meV_per_atom": 1, "magnetic_order": "antiferromagnetic"}, "notes_on_the_results": {"notes": ["Part of W 5d lies far down, among the s bands, which pull its lower mark down to −7.1 eV, so that isn't given as a value.", "The highest energy at which Rb 4p holds most of the states is −9.50 eV, and the next band begins 4.50 eV above that.", "The remaining notes are on the crystal's structure and ground state.", "The crystal's relaxation began in space group I4mm with 9 atoms in the primitive cell, and didn't keep that symmetry.", "The electrons with a U may settle in several states, and this is the lowest that a search found in this cell.", "The gap in r²SCAN+U+rVV10 may be too narrow, but a U on Mo or W can also open a gap in a crystal that is really a metal."]}, "run_times": {"this_property": ["Our DFT code, r²SCAN+U+rVV10 single point with density of states (18 atoms, 48 k-points, 320-point k-mesh for the density of states, spin-polarised): 2.8 min on 16 vCPUs (Intel Xeon)."]}}